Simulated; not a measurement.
{"formula": "ZrTaTe4", "space_group": "C2/m", "property": "electric field gradients and quadrupole couplings", "method": {"name": "r²SCAN+rVV10", "program": "dft", "known_error": "In our tests on 74 crystals, 83 quadrupole couplings of various elements lay typically 10% from the measured ones, and within 25% four times in five, though small ones can be far off."}, "notes": ["The gradients are for atoms at rest. Vzz is the tensor's principal value of largest size. A coupling is the size of eQVzz/h, for the isotope's tabulated quadrupole moment Q (Stone, IAEA, INDC(NDS)-0833, 2021). A site's number counts its element's sites in the structure's order.", "Spin–orbit coupling is left out, which can move the gradients at and beside Ta and Te. In our tests it moved some heavy elements' by next to nothing, and Bi's in Bi₂Se₃ by over half."], "caution": "Some of these results are doubtful; see the notes after them.", "values": {"sites": {"Zr": {"Vzz_1e21_V_per_m2": -6.01, "asymmetry": 0.25, "isotope": "91Zr", "quadrupole_coupling_size_MHz": 25.6, "highest_NQR_line_MHz": 7.57}, "Ta": {"Vzz_1e21_V_per_m2": -16.4, "asymmetry": 0.34, "Vzz_axis": "at 50° to its shortest bond (to Te)", "isotope": "181Ta", "quadrupole_coupling_size_MHz": 1255, "highest_NQR_line_MHz": 266}, "Te1": {"Vzz_1e21_V_per_m2": -8.31, "asymmetry": 0.66}, "Te2": {"Vzz_1e21_V_per_m2": 6.42, "asymmetry": 0.79}}}, "structure": {"cell": {"a": 15.185, "b": 3.835, "c": 6.649, "beta": 116.31}, "sites": [["Zr", "2a", 0, 0, 0], ["Ta", "2d", 0, 0.5, 0.5], ["Te", "4i", 0.1301, 0, 0.4726], ["Te", "4i", 0.3676, 0, 0.0412]], "relaxed_in": "r²SCAN+rVV10", "starting_structure": "a calculated one from the Alexandria database"}, "ground_state": {"method": "r²SCAN+rVV10", "program": "dft", "energy_above_hull_meV_per_atom": 40, "magnetic_order": "none"}, "notes_on_the_results": {"notes": ["By Löwdin's projections, Ta's d orbitals hold 3.96 electrons, and dxy + dx²−y² − (dxz + dyz)/2 − dz² is −0.10, with z along the axis of Vzz. These counts move charge from anions to cations, so they compare only between sites with like neighbours, and to about 0.03 electron. A positive imbalance makes Vzz more positive, but uneven p orbitals, which aren't counted, often outweigh it.", "At Zr, Te1 and Te2, a coarser mesh of k-points may change the gradient by up to a quarter, or by 0.04 × 10²¹ V/m² where it is small."]}, "run_times": {"this_property": ["r²SCAN+rVV10 single point with electric field gradients, 2 runs (6 atoms): 15 s (1,080 k-points) and 23 s (3,024 k-points) on 16 vCPUs (AMD EPYC).", "r²SCAN+rVV10 single point (6 atoms, 512 k-points): 13 s on 16 vCPUs (AMD EPYC).", "Together these used 14 vCPU-minutes."]}}